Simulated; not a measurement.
{"formula": "Mg2RuIrSn4", "space_group": "Amm2", "property": "plasma frequency and Fermi velocity", "method": {"name": "r²SCAN", "program": "The DFT code and BoltzTraP2 26.3.1", "known_error": "In our tests on 28 metals, its plasma frequencies missed the measured ones by 13% in the median and were mostly too high, most of all in the magnets Fe and FeSn, at 1.7 and 2.6 times the measured."}, "notes": ["BoltzTraP2 interpolated the bands from 571 irreducible k-points. The sums over the Fermi surface are at 300 K, without spin–orbit coupling. The plasma frequency is Drude's, unscreened. All electrons are taken to have one mean free path λ, which isn't calculated. Correlations that make electrons heavier are left out."], "values": {"plasma_frequency_eV": 3.68, "rms_fermi_velocity_1e5_m_per_s": 5.65, "resistivity_times_mean_free_path_1e-16_ohm_m2": 21.4, "lowest_plasma_frequency_eV": 2.73, "highest_plasma_frequency_eV": 4.35, "resistivity_times_mean_free_path_along_best_axis_1e-16_ohm_m2": 15.3, "resistivity_times_mean_free_path_along_worst_axis_1e-16_ohm_m2": 36.3}, "structure": {"cell": {"a": 8.154, "b": 4.051, "c": 9.87}, "sites": [["Mg", "2a", 0, 0, 0], ["Mg", "2b", 0.5, 0, 0.1322], ["Ru", "2a", 0, 0, 0.2835], ["Ir", "2b", 0.5, 0, 0.8472], ["Sn", "4c", 0.202, 0, 0.7073], ["Sn", "4c", 0.2946, 0, 0.4202]], "relaxed_in": "r²SCAN", "starting_structure": "a calculated one from the Open Quantum Materials Database"}, "ground_state": {"method": "r²SCAN", "program": "dft", "energy_above_hull_meV_per_atom": 31, "magnetic_order": "none"}, "notes_on_the_results": {"notes": ["The plasma frequency is 4.35 eV along b, 3.79 along a and 2.73 along c, with a root mean square of 3.68. On their own k-mesh, these sums have 0.33 states per eV and atom at the Fermi level.", "The resistivity times λ is 15.3 × 10⁻¹⁶ Ω m² along b, 21.1 along a and 36.3 along c, with a harmonic mean of 21.4."]}, "run_times": {"this_property": ["r²SCAN single point with band energies (8 atoms, 320 k-points, bands at 90 k-points): 29 s on 4 vCPUs (AMD EPYC).", "r²SCAN single point with band energies, 4 runs (8 atoms, 320 k-points): from 15 s (bands at 238 k-points) to 23 s (bands at 320 k-points) on 16 vCPUs (AMD EPYC), summing to 82 s.", "BoltzTraP2, band interpolation and Boltzmann transport, 3 runs (8 atoms, 4 bands): from 4 s (90 irreducible k-points) to 6 s (571 irreducible k-points) on 4 vCPUs (AMD EPYC), summing to 15 s.", "Together these used 25 vCPU-minutes."]}}